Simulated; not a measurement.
{"formula": "TlPbMnCl5", "space_group": "C2/c", "property": "relaxed structure and formation energy", "method": {"name": "r²SCAN+U+rVV10 (U = 1.7 eV on Mn)", "program": "dft", "known_error": "On oxides and halides with a U in our tests, it missed measured formation enthalpies by 0.03 eV per atom and volumes by 2% on average. Its competing phases and elements may have used any of our builds. Put on one zero, their energies agreed within 0.13 meV per atom in nine of ten, but about one magnetic run in fifty ended in another state."}, "notes": ["A learned potential took the relaxation's first steps, and DFT finished it. No distortion of lower symmetry was looked for, except any that an order of spins or orbitals brings, so the crystal may be unstable against one.", "The values with spin–orbit coupling rest on a further run, with no atom moved and the spins started along c. All the others leave it out. In our tests on four compounds of Pb, formation energies lay 0.12 eV per atom below measured enthalpies on average without the coupling, and 0.03 below with it.", "The hull is built from a list of measured and predicted phases of these elements, in the same method. Most of those were relaxed by a learned potential and then loosely by DFT, which in a few left the potential's cell as it was.", "The energies of the metals with a U, and of O₂, F₂ and Cl₂, each have a shift that is fitted to measured formation enthalpies.", "A label such as Cl1 counts that element's sites, in the structure's order.", "The formation energy is relative to hcp Tl, fcc Pb, Mn's fitted energy and Cl₂'s fitted energy.", "Our list of phases has no other structure of this formula, so none was compared.", "In our tests on five chlorides and bromides, the gap in r²SCAN with a U was up to 1.5 eV too narrow.", "With spin–orbit coupling a gap in r²SCAN+U+rVV10 is usually too narrow, so it needn't be nearer the real one than the gap without.", "r²SCAN+U+rVV10 can choose the wrong magnetic order, or give one to a crystal that really has none."], "values": {"formation_energy_eV_per_atom": -1.351, "energy_above_hull_meV_per_atom": 96, "band_gap_eV": 3.97, "gap_is_direct": false, "least_direct_gap_eV": 4.11, "density_g_per_cm3": 4.32, "volume_Å3_per_atom": 30.91, "magnetic_order": "antiferromagnetic", "kind_of_order_is_decided_in_this_method": true, "net_moment_μB_per_formula_unit": 0.0, "formation_energy_with_spin_orbit_eV_per_atom": -1.288, "band_gap_with_spin_orbit_eV": 3.5, "dimensions_of_bonding": 3, "is_polar": false, "nearest_neighbours_Å": {"Mn–Cl": 2.37, "Pb–Cl": 2.78, "Tl–Cl": 3.02}, "neighbours": {"Tl": "5 Cl (1 at 3.02, 2 at 3.14 and 2 at 3.34 Å) [4 more Cl at 3.84 to 3.87 Å]", "Pb": "6 Cl (2 at 2.78, 2 at 2.92 and 2 at 2.93 Å) [PbCl₆ octahedron, angles 79 to 101°]", "Mn": "4 Cl (2 at 2.37 and 2 at 2.39 Å) [MnCl₄ tetrahedron, angles 102 to 117°]", "Cl1": "2 Pb at 2.78 Å and 1 Tl at 3.02 Å", "Cl2": "1 Mn at 2.37 Å, 1 Pb at 2.92 Å and 1 Tl at 3.14 Å", "Cl3": "1 Mn at 2.39 Å, 1 Pb at 2.93 Å (Mn–Cl–Pb 126°) and 1 Tl at 3.34 Å"}, "lowest_mixture_of_other_formulas": [{"formula": "TlMnCl3", "space_group": "Pnma", "share_of_atoms": 0.625, "formation_energy_eV_per_atom": -1.48, "structure_is_from": "the Materials Project"}, {"formula": "PbCl2", "space_group": "Pnma", "share_of_atoms": 0.375, "formation_energy_eV_per_atom": -1.389, "structure_is_from": "the Materials Project"}], "energy_above_that_mixture_meV_per_atom": 96}, "structure": {"cell": {"a": 8.904, "b": 12.398, "c": 9.683, "beta": 112.3}, "sites": [["Tl", "4e", 0, 0.355, 0.25], ["Pb", "4a", 0, 0, 0], ["Mn", "4e", 0, 0.6815, 0.25], ["Cl", "4e", 0, 0.111, 0.25], ["Cl", "8f", 0.1311, 0.2085, 0.63], ["Cl", "8f", 0.1707, 0.4271, 0.9521]], "relaxed_in": "r²SCAN+U+rVV10 (U = 1.7 eV on Mn)", "before_relaxation": {"source": "a calculated one from the Alexandria database", "space_group": "C2/c", "cell": {"a": 9.225, "b": 12.47, "c": 10.222, "beta": 113.52}, "sites": [["Tl", "4e", 0, 0.346, 0.25], ["Pb", "4a", 0, 0, 0], ["Mn", "4e", 0, 0.6829, 0.25], ["Cl", "4e", 0, 0.0988, 0.25], ["Cl", "8f", 0.1232, 0.209, 0.634], ["Cl", "8f", 0.1706, 0.4313, 0.9308]]}}, "notes_on_the_results": {"notes": ["The lowest orders that were compared lie within 1 meV per magnetic atom of each other, so in this method the crystal would order only below about 10 K, if at all, unless other pairs of spins couple more strongly.", "Through its 5 Cl, Tl shares edges with 2 Pb and 1 Mn, and corners with 2 Pb and 2 Mn. Through its 6 Cl, Pb shares edges with 2 Tl, and corners with 2 Tl, 2 Pb (Pb–Cl–Pb 121°) and 4 Mn. Through its 4 Cl, Mn shares an edge with 1 Tl, and corners with 2 Tl and 4 Pb.", "Occupations of the d shells' natural orbitals, out of 1 for each spin, with U = 1.7 eV on Mn: Mn, majority 1.00 × 3, 0.99 × 2 and minority 0.08, 0.07, 0.06, 0.04, 0.03.", "The band gap is indirect, from a point near k = (0.17, 0.98, 0.08) to the zone-boundary point k = (0.5, 0.5, −0.5). The least direct gap lies at the zone-boundary point k = (0.5, 0.5, −0.5). Here k is in the reciprocal axes of the conventional cell."]}, "run_times": {"relaxation_and_ground_state": ["The learned potential PET-OMat, first guess at the structure, which DFT may not use (16 atoms): 11 s on 4 vCPUs (Intel Xeon).", "r²SCAN+U+rVV10 single point, 14 runs (spin-polarised): from 4 s (16 atoms, 36 k-points, light settings) to 50 s (32 atoms, 18 k-points, light settings) on 16 vCPUs, summing to 2.9 min.", "r²SCAN+U+rVV10 relaxation, 3 runs (16 atoms, spin-polarised): from 10 s to 30 s (both of those: 84 k-points, 2 steps) on 16 vCPUs, summing to 53 s.", "r²SCAN+U+rVV10 single point with band energies, 4 runs (16 atoms, spin-polarised): from 14 s (16 k-points, bands at 11 k-points) to 55 s (84 k-points, bands at 34 k-points) on 16 vCPUs, summing to 1.9 min.", "r²SCAN+U+rVV10+SOC single point with band energies, 2 runs (16 atoms, 16 k-points): 54 s (bands at 11 k-points) and 72 s (with a search for the band edges over many further k-points) on 16 vCPUs (Intel Xeon).", "Together these used 2.1 vCPU-hours."]}}